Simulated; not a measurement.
{"formula": "InBO3", "space_group": "R-3c", "property": "point defect", "of": {"defect": "Mg on In's site"}, "method": {"name": "r²SCAN supercell at one k-point, searched from several starting structures in PBEsol, relaxed in VASP, given its energies by single points in our DFT code, corrected for its size, and set against HSE06's band edges", "program": "VASP 6.6.1 for the supercells' structures, with our DFT code for their energies, our DFT code for the band edges and the permittivity, and pydefect 0.10.1 for the correction", "known_error": "Twenty-four acceptors' levels were 0.26 eV from measured ones on average, and mostly too deep, and localised holes were up to 0.8 eV too deep; formation energies were 0.5 eV off for Schottky and Frenkel pairs, nearly all in halides, and a like calculation of neutral oxygen vacancies was 0.8 eV off. All those tests but the oxygen vacancies' had VASP's energies for the supercells, and not our DFT code's. The cells weren't relaxed again in our DFT code, which would usually change the energies only slightly. A capture's relaxation and emission peak are more sensitive to that."}, "notes": ["Charges from +1 to −1 were calculated, in a supercell of 80 atoms whose images lie 9.7 Å apart. There, at one mean-value k-point, away from Γ, VASP relaxed six defect structures with PBEsol, and then, with r²SCAN, the best at each charge that the defect held. A relaxation stops, often at its first step in the second functional, once it is predicted to gain under 4 meV more in the first or 8 meV in the second, and that gain is counted. One that runs out of steps may have up to 50 meV left. The size correction (after Kumagai and Oba) uses a static permittivity of 9.3 to 9.5 by axis.", "The remaining notes are on the crystal's structure and ground state.", "The gap in r²SCAN is typically 20 to 30% too narrow, by our tests."], "caution": "Some of these results are doubtful; see the notes after them.", "values": {"host_band_gap_eV": 4.7, "stable_charges": [0, -1], "further_charges_may_be_stable": true, "transition_levels": [{"charges": "0/-1", "above_valence_band_eV": 1.22, "below_conduction_band_eV": 3.48, "kind": "hole localised at the defect"}], "formation_energy_with_fermi_level_at_valence_band_top_eV": {"0": 1.7, "-1": 2.92}, "formation_energy_with_fermi_level_in_mid_gap_eV": 0.57, "growth_for_these_energies": {"favours_the_defect": "most", "chemical_potentials_from_elements_at_0_K_eV": {"Mg": -4.97, "In": -3.03}, "in_equilibrium_with": ["O₂ gas at 1000 K and 1 bar", "solid Mg₂B₂O₅ from the Materials Project"]}, "unpaired_electrons": {"0": 1, "-1": 0}, "capture_of_a_carrier": {"charge_before": 0, "captures": "electron", "zero_phonon_line_eV": 3.48, "relaxation_energy_eV": 1.17, "mean_phonon_energy_meV": 88, "huang_rhys_factor": 13.2, "classical_barrier_to_nonradiative_capture_eV": 1.15, "emission_peak_if_radiative_eV": 2.32, "emission_width_at_300_K_eV": 0.78}}, "structure": {"cell": {"a": 4.841, "c": 15.511}, "sites": [["In", "6b", 0, 0, 0], ["B", "6a", 0, 0, 0.25], ["O", "18e", 0.2844, 0, 0.25]], "relaxed_in": "r²SCAN", "starting_structure": "a measured one from the Crystallography Open Database"}, "ground_state": {"method": "r²SCAN", "program": "our DFT code", "energy_above_hull_meV_per_atom": 0, "magnetic_order": "none"}, "notes_on_the_results": {"notes": ["Aligned by the mean electrostatic potential, HSE06's valence-band top lies 0.83 eV below r²SCAN's, and its conduction-band bottom 0.26 eV above r²SCAN's, whose gap is 3.61 eV with the supercell's settings. Unless it is said below, a deep level stays put while those edges move, so its depth changes by that edge's shift.", "The formation energies and levels are from single points in our DFT code with r²SCAN, at the same k-point, on the structures that VASP relaxed: the perfect cell's and the defect's at charges of +1, 0 and −1, and also as the trapped hole distorts it. The elements' energies are our DFT code's too, as the chemical potentials are. The structures, the spins, the orbitals that decide which states count and the relaxation that follows a capture are VASP's. So are r²SCAN's own gap and band edges above, and the energy by which the perfect crystal traps a carrier, which therefore compares only roughly with the energies here.", "At the level (0/−1) the hole is localised on a single O (one with 1 B, 1 In and 1 Mg neighbours). Its energy is taken from the orbital that it empties, in the distorted cell with that orbital filled, since r²SCAN would spread it out, and moves with the valence-band top from r²SCAN to HSE06. It isn't known whether the defect can turn positive, since no starting structure put a second hole into the first one's distortion.", "At a charge of −1, it has 6 O at 2.13 Å, where In had 6 O at 2.17 Å. At a charge of 0 the defect has the localised hole. 72% of its orbital is on one O, with 7% on another O nearby. The first O's bond to B, of 1.36 Å, lengthens by 0.05 Å, its bond to Mg, of 2.13 Å, lengthens by 0.18 Å, and its bond to In, of 2.15 Å, lengthens by 0.19 Å.", "At a charge of 0 the defect can capture an electron from the conduction-band bottom, which frees 3.48 eV. The atoms then move, by 2.5 amu^½ Å in mass-weighted distance, and give 1.17 eV to phonons, so the emission peaks at 2.32 eV. Of that relaxation, 0.35 eV is the correction for the cell's size, mostly for the ions' polarisation beyond it. The motion and its forces are only those within the cell. By the forces that set off that motion, the phonons' mean energy is 88 meV, and so the Huang–Rhys factor is 13. That makes the band 0.76 eV wide at half its height in the cold, and 0.78 eV at 300 K. The two states' parabolas cross 1.2 eV up, which is the classical barrier to capture without light. Any error in HSE06's gap passes into these energies. Stiff modes rule the phonons' mean energy, so the Huang–Rhys factor is a lower bound. In our tests in GaN, this method's emission peaks were 0.15 to 0.9 eV too low.", "By this method a hole also traps itself in the perfect crystal, by 0.49 eV, so no more than the rest of its depth binds it to the defect.", "O₂ is taken as no richer than at 1000 K and 1 bar, and all else is at 0 K. With the Fermi level less than 1.78 eV below the conduction-band bottom its energy is below zero, so it would form until it had pushed the Fermi level back.", "Only the nearest neighbours are listed, so longer bonds may be left out. HSE06 often makes so wide a gap too narrow, by a few tenths of an eV or, in the widest, by over 2 eV, so levels may lie further from one edge or both than is given, and one just inside the true gap may be missed. The edges' error also passes into the formation energies of charged states, and of those with a shallow or localised carrier."]}, "run_times": {"this_property": ["Our DFT code, r²SCAN single point, 6 runs: from 4 s (10 atoms, 108 k-points) to 66 s (80 atoms, 1 k-point, spin-polarised) on 4 vCPUs, summing to 3.4 min.", "Our DFT code, HSE06 single point (10 atoms, 4×4×4 k-mesh): 5 s on 16 vCPUs (AMD EPYC).", "Our DFT code, r²SCAN single point with band energies, 2 runs (10 atoms, 196 k-points): 6 s (bands at 4 k-points) and 10 s (bands at 18 k-points) on 4 vCPUs (Intel Xeon).", "Our DFT code, r²SCAN DFPT Γ-point phonons, permittivity and Born charges with their ground state (10 atoms, 108 k-points, further k-points of its own for the field's response): 21 s on 4 vCPUs (Intel Xeon 6975P-C).", "pydefect, finite-size charge corrections, 11 runs: 2 to 4 s each on 4 vCPUs, summing to 29 s.", "Its runs, timed or not, include those on the perfect crystal, and any on an element, but not those behind its hull of competing phases."]}}